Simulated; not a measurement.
{"formula": "BaAuF6", "space_group": "C2/m", "property": "effective masses", "method": {"name": "r²SCAN without spin–orbit coupling or phonons, as the bare bands' conductivity masses, averaged over each edge's carriers at 300 K", "program": "The DFT code and BoltzTraP2 26.3.1"}, "notes": ["A carrier's mass is the harmonic mean over directions.", "The distance to the next band is the least at one k-point, among the states within 0.1 eV of the edge.", "Spin–orbit coupling on its heavy atoms can change the masses markedly.", "The moments are held in their order, which a real crystal may have lost at 300 K. Another order, even of nearly the same energy, can halve or double a heavy mass.", "Values are capped at 50 mₑ. A heavier mass is only rough, and the interpolation's noise can make it far too light.", "The remaining notes are on the crystal's structure and ground state.", "r²SCAN can choose the wrong magnetic order, or give one to a crystal that really has none."], "caution": "Some of these results are doubtful; see the notes after them.", "values": {"electron_mass_mₑ": "over 50", "electron_masses_by_direction_mₑ": {"along b": "over 50", "at 2° from a": "over 50", "at 2° from the normal to the ab plane": "over 50"}, "electron_density_of_states_mass_mₑ": 20, "effective_density_of_conduction_states_at_300_K_per_cm3": 2.2e+21, "distance_to_the_next_conduction_band_of_its_spin_eV": 0.59, "hole_mass_mₑ": "over 50", "hole_masses_by_direction_mₑ": {"along b": "over 50", "at 6° from the normal to the bc plane": "over 50", "at 6° from c": "over 50"}, "hole_density_of_states_mass_mₑ": 32, "effective_density_of_valence_states_at_300_K_per_cm3": 4.5e+21, "distance_to_the_next_valence_band_of_its_spin_eV": 0.88}, "structure": {"cell": {"a": 8.297, "b": 5.627, "c": 6.051, "beta": 103.25}, "sites": [["Ba", "2a", 0, 0, 0], ["Au", "2d", 0, 0.5, 0.5], ["F", "4i", 0.3349, 0, 0.1541], ["F", "8j", 0.1068, 0.2563, 0.3619]], "relaxed_in": "r²SCAN", "starting_structure": "a calculated one from the Alexandria database"}, "ground_state": {"method": "r²SCAN", "program": "dft", "energy_above_hull_meV_per_atom": 113, "magnetic_order": "antiferromagnetic", "kind_of_order_is_decided_in_this_method": false}, "notes_on_the_results": {"notes": ["Electrons: 53 mₑ along b, 79 at 2° from a and 1600 at 2° from the normal to the ab plane, with a harmonic mean of 93. Their density-of-states mass, with all bands and valleys, is 19.8 mₑ. At the edge's own wavevector, the next band of its spin lies 0.86 eV higher. Among the states within 0.1 eV of the edge, that vertical distance falls to about 0.59 eV.", "Holes: 84 mₑ along b, 140 at 6° from the normal to the bc plane and 900 at 6° from c, with a harmonic mean of 150. Their density-of-states mass, with all bands and valleys, is 31.7 mₑ. At the edge's own wavevector, the next band of its spin lies 0.89 eV lower. Among the states within 0.1 eV of the edge, that vertical distance falls to about 0.88 eV.", "The gap of these bands, 1.29 eV, is well under HSE06's, 2.62, so their edges may be other states than the real ones, or have other shapes.", "The magnetic cell is twice as large as the crystal's primitive cell. That folds the bands, so the next band can be the same one, brought from another wavevector.", "The remaining notes are on the crystal's structure and ground state.", "The crystal's relaxation moved far from the starting structure.", "Another structure of this formula, one from OQMD in space group P-1, lies 90 meV per atom below the crystal.", "The magnetic order is undecided, since the lowest states are too close to rank with confidence.", "The gap depends on the order: in r²SCAN and on the same k-points, another state, with a net moment of 1.0 μB per formula unit, has a gap that is 0.16 eV narrower.", "Without a U, the gap in r²SCAN of a compound with moments on an open d shell can be several times too narrow."], "on_the_method": {"known_error": "We have no test on magnets or on bands as narrow as its electrons' and holes', whose masses depend strongly on the functional, and whose real carriers often hop as small polarons."}}, "run_times": {"this_property": ["r²SCAN single point with band energies, 5 runs (16 atoms, 144 k-points, spin-polarised): from 15 s (bands at 1 k-point) to 68 s (bands at 320 k-points) on 16 vCPUs (AMD EPYC), summing to 3.2 min.", "BoltzTraP2, band interpolation and Boltzmann transport (16 atoms, 4 bands, 57 irreducible k-points): 4 s on 4 vCPUs (AMD EPYC).", "Together these used 52 vCPU-minutes."]}}